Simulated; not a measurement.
{"formula": "La2Ga3Al", "space_group": "Fmmm", "property": "optical response and colour of a metal", "method": {"name": "r²SCAN", "program": "dft", "known_error": "In our tests on 21 metals, its reflectance near 633 nm missed the measured one by 4 percentage points in the median, but by 19 to 28 in copper, TiN and AuAl₂, and in an earlier test by 38 in VN."}, "notes": ["The spectrum is that of independent particles, without local fields or spin–orbit coupling. The free electrons' damping isn't calculated, but taken as 0.1 eV. The transitions between bands are smeared by 0.1 eV, and their lifetimes, which would smooth peaks and dips, are left out.", "A reflectance is a flat surface's at normal incidence, and the colour is that of its mirror reflection in daylight. They and ε are means over polarisations. The film is free-standing and has that mean ε, and the sunlight is AM1.5G. The sphere is far smaller than the wavelength, and a value for a range is a mean over photon energy. The dip is the lowest clear local minimum from 390 to 750 nm, and its place is only rough.", "r²SCAN misplaces the f levels of La, so the transitions from or to them are unreliable.", "The lowest plasmon is taken as the first energy at which ε₁ rises through zero with an ε₂ under 2, or under 5 if that zero is sharp. The strongest peak of energy loss can lie far higher. Over 8 eV ε₁ often grazes zero, so the plasmon can be many eV wide, and another zero could have counted. Its energy hasn't been tested against measurement."], "values": {"unscreened_plasma_energy_of_free_electrons_eV": 3.5, "least_unscreened_plasma_energy_over_polarisations_eV": 2.96, "polarisation_of_plasmon_and_onset": "along a", "lowest_plasmon_eV": 12.97, "interband_onset_eV": null, "reflectance_percent": {"450 nm": 48, "550 nm": 44, "633 nm": 45, "650 nm": 46}, "permittivity_at_633_nm": {"ε1": 3.8, "ε2": 15}, "dip_in_reflectance": {"wavelength_nm": 580, "reflectance_percent": 44}, "interband_ε2": {"0.5 eV": 9.8, "0.75 eV": 11, "1 eV": 13, "1.25 eV": 17, "1.5 eV": 28, "2 eV": 14, "3 eV": 14, "5 eV": 9.0}, "colour_CIELAB": {"L*": 73, "a*": 1, "b*": -4, "C*": 4}, "sunlight_absorbed_by_an_opaque_piece_percent": 51, "daylight_through_a_10_nm_film_percent": 29, "width_of_hyperbolic_range_eV": 0.0, "absorption_of_a_small_sphere_in_water_um2_per_um3": {"400 to 700 nm": 14, "700 to 1350 nm": 5.0}, "mean_interband_ε2_from_800_to_2500_nm": 16}, "structure": {"cell": {"a": 8.657, "b": 8.998, "c": 14.984}, "sites": [["La", "8f", 0.25, 0.25, 0.25], ["La", "8h", 0, 0.2465, 0], ["Ga", "8i", 0, 0, 0.1662], ["Ga", "16n", 0.2502, 0, 0.417], ["Al", "8i", 0, 0, 0.3337]], "relaxed_in": "r²SCAN", "starting_structure": "a calculated one from the Alexandria database"}, "ground_state": {"method": "r²SCAN", "program": "dft", "energy_above_hull_meV_per_atom": 2, "magnetic_order": "none"}, "notes_on_the_results": {"notes": ["The free electrons' plasma energy is 3.50 eV (3.8 along a, 3.0 along b and 3.7 along c). The plasmon is given for light polarised along a, where the crystal conducts best. That polarisation's ε₁ first rises through zero at 0.74 eV, but with an ε₂ of 14 that is too damped to count as a plasmon. The lowest zero that is sharp, or has little loss, is the plasmon at 12.97 eV.", "Up to 8 eV, the mean ε₂ of the transitions between bands has a local peak of 29 at 1.5 eV. For light polarised along a, the ε₂ of the transitions between bands is already over 1 at 0.3 eV, the lowest energy that is looked at, so no onset is given. A clear window, in which it stays under 1 just above the plasmon, is looked for only where the plasmon lies under 5 eV.", "At 633 nm, depending on the polarisation, it reflects 45% along a, 44% along b and 46% along c, a contrast of 2 points.", "The absorption of a small sphere of it in water has no strong, clear peak between 0.5 and 5 eV, but rises to 58 μm² per μm³ by 5 eV. The sphere's plasmon needs ε₁ near −3.5 and a small ε₂.", "From 2.79 eV to 4.78 eV, ε₁ is negative for one polarisation and positive for another, and that is the widest of several such stretches. But to count as hyperbolic it has to be larger in size than ε₂ in both, and no such range is 0.05 eV wide. Within that stretch it comes nearest at 3.68 eV, where ε is −2.6 + 12i along a, 2.5 + 11i along b and −2.8 + 12i along c."]}, "run_times": {"this_property": ["r²SCAN single point with independent-particle optics (12 atoms, 200 k-points, 100-point k-mesh for the optics, 196 bands, k·p interpolation between the k-points): 2.9 min on 4 vCPUs (AMD EPYC)."]}}